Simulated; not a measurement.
{"formula": "IrCu2", "space_group": "P-3m1", "property": "electric field gradients and quadrupole couplings", "method": {"name": "r²SCAN", "program": "dft", "known_error": "These runs use's own PAW data, which differ from the ground state's."}, "notes": ["The gradients are for atoms at rest. Vzz is the tensor's principal value of largest size. A coupling is the size of eQVzz/h, for the isotope's tabulated quadrupole moment Q (Stone, IAEA, INDC(NDS)-0833, 2021).", "Spin–orbit coupling is left out, which can move the gradients at and beside Ir. In our tests it moved some heavy elements' by next to nothing, and Bi's in Bi₂Se₃ by over half."], "caution": "Some of these results are doubtful; see the notes after them.", "values": {"sites": {"Ir": {"Vzz_1e21_V_per_m2": 11.9, "asymmetry": 0.0, "Vzz_axis": "along c", "isotope": "191Ir", "quadrupole_coupling_size_MHz": 235, "highest_NQR_line_MHz": 117}, "Cu": {"Vzz_1e21_V_per_m2": -1.75, "asymmetry": 0.0, "isotope": "63Cu", "quadrupole_coupling_size_MHz": 9.33, "highest_NQR_line_MHz": 4.67}}}, "structure": {"cell": {"a": 2.639, "c": 6.292}, "sites": [["Ir", "1a", 0, 0, 0], ["Cu", "2d", "1/3", "2/3", 0.342]], "relaxed_in": "r²SCAN", "starting_structure": "a calculated one from the Alexandria database"}, "ground_state": {"method": "r²SCAN", "program": "dft", "energy_above_hull_meV_per_atom": 56, "magnetic_order": "none"}, "notes_on_the_results": {"notes": ["At Ir, a coarser mesh of k-points changes the gradient by 6%.", "By Löwdin's projections in the DFT code, Ir's d orbitals hold 8.04 electrons, and dxy + dx²−y² − (dxz + dyz)/2 − dz² is −0.30, with z along the axis of Vzz. These counts move charge from anions to cations, so they compare only between sites with like neighbours, and to about 0.03 electron. A positive imbalance makes Vzz more positive, but uneven p orbitals, which aren't counted, often outweigh it.", "The gradient at Ir is less sure than the known error says.", "At Cu, a coarser mesh of k-points may change the gradient by up to a quarter, or by 0.04 × 10²¹ V/m² where it is small.", "The remaining notes are on the crystal's structure and ground state.", "Spin–orbit coupling takes the ground state's density of states at the Fermi level from 0.65 to 0.79 per eV per atom."]}, "run_times": {"this_property": ["r²SCAN single point with electric field gradients (3 atoms, 30,375 k-points): 2.0 min on 4 vCPUs (Intel Xeon).", "r²SCAN single point with electric field gradients on a coarser k-mesh as a check (3 atoms, 11,979 k-points): 44 s on 4 vCPUs (Intel Xeon).", "r²SCAN single point (3 atoms, 6,561 k-points): 26 s on 4 vCPUs (Intel Xeon).", "Together these used 13 vCPU-minutes."]}}